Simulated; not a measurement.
{"formula": "TiCo6As4", "space_group": "P-6m2", "property": "relaxed structure and formation energy", "method": {"name": "r²SCAN", "program": "dft", "known_error": "On magnetic metals in our tests, it missed measured formation enthalpies by 0.08 eV per atom and volumes by 2% on average. Its competing phases and elements may have used any of our builds. Put on one zero, their energies agreed within 0.13 meV per atom in nine of ten, but about one magnetic run in fifty ended in another state."}, "notes": ["A learned potential took the relaxation's first steps, and DFT finished it. No distortion of lower symmetry was looked for, except any that an order of spins or orbitals brings, so the crystal may be unstable against one.", "The hull is built from a list of measured and predicted phases of these elements, in the same method. Most of those were relaxed by a learned potential and then loosely by DFT, which in a few left the potential's cell as it was.", "In our tests the cohesive energies of 22 transition metals missed by 0.4 eV per atom on average, and a compound carries its elements' errors in proportion.", "The states at the Fermi level are averaged over about 0.1 eV.", "A label such as Co1 counts that element's sites, in the structure's order.", "The formation energy is relative to ω-Ti (lower in r²SCAN than its usual form), ferromagnetic fcc Co (lower in r²SCAN than its usual form) and black As (not its usual form).", "Our list of phases has no other structure of this formula, so none was compared.", "r²SCAN puts the magnetic metals Cr, Fe and Co too low in energy beside many of their compounds, so one that has been made can seem unstable, most of all where that element is among its competing phases. In our tests, the formation energies of CoSb, Co₂P, Zr₂Co, HfCo₂, FeGe, FeSi and Cr₃Si lay about 0.1 to 0.2 eV per atom above measured ones, but those of Pt's alloys with Cr or Fe (CrPt₃, FePt, FePt₃ and Fe₃Pt) lay about as far below.", "r²SCAN can give a metal moments that are too large, or that the real one lacks, and can choose the wrong order."], "values": {"formation_energy_eV_per_atom": -0.223, "energy_above_hull_meV_per_atom": 124, "cohesive_energy_eV_per_atom": 4.27, "band_gap_eV": 0.0, "states_at_fermi_level_per_eV_per_atom": 0.41, "unenhanced_sommerfeld_coefficient_mJ_per_K2_per_mol_of_atoms": 0.96, "density_g_per_cm3": 8.4, "volume_Å3_per_atom": 12.6, "magnetic_order": "ferromagnetic", "kind_of_order_is_decided_in_this_method": true, "net_moment_μB_per_formula_unit": 4.86, "dimensions_of_bonding": 3, "is_polar": false, "nearest_neighbours_Å": {"Co–As": 2.25, "Ti–As": 2.77}, "neighbours": {"Ti": "6 As at 2.77 Å and 6 Co at 2.92 Å [TiAs₆ trigonal prism]", "Co1": "5 As (1 at 2.36 and 4 at 2.42 Å) and 6 Co (2 at 2.66 and 4 at 2.72 Å)", "Co2": "4 As (2 at 2.25 and 2 at 2.35 Å), 6 Co (2 at 2.70 and 4 at 2.72 Å) and 2 Ti at 2.92 Å [CoAs₄ tetrahedron, angles 97 to 112°]", "As1": "9 Co (6 at 2.35 and 3 at 2.36 Å)", "As2": "6 Co (2 at 2.25 and 4 at 2.42 Å) and 2 Ti at 2.77 Å"}, "shortest_distances_of_other_pairs_Å": {"Ti–Ti": 3.51}, "lowest_mixture_of_other_formulas": [{"formula": "CoAs2", "space_group": "P2_1/c", "share_of_atoms": 0.409, "formation_energy_eV_per_atom": -0.277, "structure_is_from": "the Materials Project"}, {"formula": "Co", "share_of_atoms": 0.318}, {"formula": "TiCoAs", "space_group": "F-43m", "share_of_atoms": 0.273, "formation_energy_eV_per_atom": -0.859, "structure_is_by_analogy": true}], "energy_above_that_mixture_meV_per_atom": 124}, "structure": {"cell": {"a": 6.755, "c": 3.508}, "sites": [["Ti", "1a", 0, 0, 0], ["Co", "3j", 0.5353, 0.4647, 0], ["Co", "3k", 0.2, 0.8, 0.5], ["As", "1c", "1/3", "2/3", 0], ["As", "3k", 0.8172, 0.1828, 0.5]], "relaxed_in": "r²SCAN", "before_relaxation": {"source": "a calculated one from the Alexandria database", "space_group": "P-6m2", "cell": {"a": 6.787, "c": 3.531}, "sites": [["Ti", "1a", 0, 0, 0], ["Co", "3j", 0.5348, 0.4652, 0], ["Co", "3k", 0.1977, 0.8023, 0.5], ["As", "1c", "1/3", "2/3", 0], ["As", "3k", 0.8149, 0.1851, 0.5]]}}, "notes_on_the_results": {"notes": ["Through its 6 As, Ti shares faces with 2 Ti, edges with 12 Co, and corners with 12 Co. Through its 5 As, Co1 shares edges with 2 Ti and 8 Co, and corners with 4 Ti and 12 Co (Co–As–Co 120 to 132°). Through its 4 As, Co2 shares edges with 2 Ti and 6 Co, and corners with 14 Co (Co–As–Co 97 to 141°)."]}, "run_times": {"relaxation_and_ground_state": ["The learned potential PET-OMat, first guess at the structure, which DFT may not use (11 atoms): 7 s on 4 vCPUs (AMD EPYC).", "r²SCAN single point, 7 runs (11 atoms): from 23 s (396 k-points, light settings) to 1.9 min (396 k-points, spin-polarised, light settings) on 4 vCPUs (Intel Xeon), summing to 6.9 min.", "r²SCAN single point, 8 runs (spin-polarised): from 12 s (11 atoms, 396 k-points, light settings) to 1.9 min (22 atoms, 6×6×6 k-mesh, light settings) on 16 vCPUs, summing to 5.4 min.", "r²SCAN relaxation, 2 runs (spin-polarised): 15 s (11 atoms, 396 k-points, 5 steps) and 80 s (22 atoms, 162 k-points, 7 steps) on 16 vCPUs.", "r²SCAN single point with band energies (11 atoms, 896 k-points, bands at 158 k-points, spin-polarised): 23 s on 16 vCPUs (AMD EPYC).", "Together these used 2.4 vCPU-hours."]}}